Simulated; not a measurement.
{"formula": "Rb4PuO5", "space_group": "I4", "property": "relaxed structure and formation energy", "method": {"name": "r²SCAN+U (U = 1 eV on Pu)", "program": "dft", "known_error": "On 18 oxides and halides of Np and Pu in our tests, each left out of the fit of its elements' energies, it missed measured formation enthalpies by 0.04 eV per atom on average, but, partly against estimated enthalpies, it put some halides 0.05 to 0.27 too low."}, "notes": ["A learned potential took the relaxation's first steps, and DFT finished it. No distortion of lower symmetry was looked for, except any that an order of spins or orbitals brings, so the crystal may be unstable against one.", "The values with spin–orbit coupling rest on a further run, with no atom moved and the spins started along c. All the others leave it out.", "The hull is built from a list of measured and predicted phases of these elements, in the same method. Most of those were relaxed by a learned potential and then loosely by DFT, which in a few left the potential's cell as it was.", "The energies of the metals with a U, and of O₂, F₂ and Cl₂, each have a shift that is fitted to measured formation enthalpies.", "The density takes Pu's mass number as 244.", "A label such as O1 counts that element's sites, in the structure's order.", "The formation energy is relative to bcc Rb, Pu's fitted energy and O₂'s fitted energy.", "The moments on plutonium are the spins alone, without the orbital moment, which opposes the spin and is usually as large or larger. The real moments on plutonium, and their order, may be quite different, or they may vanish.", "Plutonium has no stable isotope, so this crystal is radioactive.", "Its gap is called direct or indirect in the zone of the magnetic cell, which is twice as large as the crystal's primitive cell and folds its bands.", "The formation energy isn't corrected for spin–orbit coupling.", "In our tests on NpO₂ and PuO₂, the gap in r²SCAN+U was 0.9 to 1.4 eV too narrow (against the measured gaps in McCleskey et al., J. Appl. Phys. 113, 013515, 2013).", "r²SCAN+U can choose the wrong magnetic order, or give one to a crystal that really has none."], "caution": "Some of these results are doubtful; see the notes after them.", "structure": {"cell": {"a": 8.508, "c": 5.771}, "sites": [["Rb", "8c", 0.0906, 0.2983, 0], ["Pu", "2a", 0, 0, 0.4772], ["O", "2a", 0, 0, 0.1182], ["O", "8c", 0.075, 0.2223, 0.5037]], "relaxed_in": "r²SCAN+U (U = 1 eV on Pu)", "before_relaxation": {"source": "a calculated one from the Alexandria database", "space_group": "I4", "cell": {"a": 8.748, "c": 5.742}, "sites": [["Rb", "8c", 0.1017, 0.2945, 0], ["Pu", "2a", 0, 0, 0.4765], ["O", "2a", 0, 0, 0.1141], ["O", "8c", 0.0701, 0.2195, 0.5004]]}}, "values": {"formation_energy_eV_per_atom": -2.113, "energy_above_hull_meV_per_atom": 23, "band_gap_eV": 1.7, "gap_is_direct": true, "least_direct_gap_eV": 1.7, "density_g_per_cm3": 5.29, "volume_Å3_per_atom": 20.89, "magnetic_order": "antiferromagnetic", "kind_of_order_is_decided_in_this_method": true, "net_moment_μB_per_formula_unit": 0.0, "band_gap_with_spin_orbit_eV": 1.69, "dimensions_of_bonding": 3, "is_polar": true, "nearest_neighbours_Å": {"Pu–O": 2.0, "Rb–O": 2.74}, "neighbours": {"Rb": "6 O at 2.74 to 3.31 Å", "Pu": "5 O (4 at 2.00 and 1 at 2.07 Å) [PuO₅ square pyramid]", "O1": "1 Pu at 2.07 Å and 4 Rb at 2.74 Å", "O2": "1 Pu at 2.00 Å and 5 Rb at 2.84 to 3.31 Å"}, "shortest_distances_of_other_pairs_Å": {"Rb–Rb": 3.75, "Rb–Pu": 3.82}, "lowest_mixture_of_other_formulas": [{"formula": "Rb5PuO6", "space_group": "C2/m", "share_of_atoms": 0.6, "formation_energy_eV_per_atom": -2.041, "structure_is_from": "Alexandria"}, {"formula": "Rb3PuO4", "space_group": "P2/c", "share_of_atoms": 0.4, "formation_energy_eV_per_atom": -2.279, "structure_is_from": "Alexandria"}], "energy_above_that_mixture_meV_per_atom": 23}, "notes_on_the_results": {"notes": ["Another structure of this formula, one built by analogy with a form of Tl₄PuO₅, in space group I4/m, lies 16 meV per atom below the crystal. That structure has a formation energy of −2.130 eV per atom and 23.4 Å³ per atom, and is listed with 10 atoms in its primitive cell. On its own mesh of k-points, that structure's gap is 1.2 eV in r²SCAN+U (a full calculation may find another magnetic order, and a gap that differs by about 1 eV).", "The relaxed crystal is itself among the listed phases, one from Alexandria.", "Occupations of the f shells' natural orbitals, out of 1 for each spin, with U = 1 eV on Pu: Pu, majority 0.99, 0.96, 0.51 × 2, 0.25, 0.18 × 2 and minority 0.33 × 2, 0.17, 0.15 × 2, 0.12, 0.00. These 5f orbitals are found without spin–orbit coupling, which would mix them, so the real states are combinations of them.", "The electrons with a U may settle in several states, and this is the lowest that a search found in this cell."]}, "run_times": {"relaxation_and_ground_state": ["The learned potential PET-OMat, first guess at the structure, which DFT may not use (10 atoms): 9 s on 4 vCPUs (AMD EPYC).", "r²SCAN+U single point, 8 runs: from 7 s (10 atoms, 32 k-points, light settings) to 68 s (20 atoms, 16 k-points, spin-polarised, light settings) on 4 vCPUs (Intel Xeon), summing to 5.1 min.", "r²SCAN+U single point, 5 runs (spin-polarised): from 12 s (20 atoms, 18 k-points, light settings) to 80 s (20 atoms, 128 k-points) on 16 vCPUs (AMD EPYC), summing to 2.2 min.", "r²SCAN+U search for the lowest filling of the orbitals, 2 runs (spin-polarised, light settings): 72 s (20 atoms, 8 k-points) and 78 s (10 atoms, 3×3×3 k-mesh) on 4 vCPUs (Intel Xeon).", "r²SCAN+U relaxation (10 atoms, 45 k-points, spin-polarised, 7 steps): 2.7 min on 4 vCPUs (Intel Xeon).", "r²SCAN+U single point with band energies, 3 runs (20 atoms, spin-polarised): from 27 s (18 k-points, bands at 14 k-points) to 2.2 min (128 k-points, bands at 107 k-points) on 16 vCPUs (AMD EPYC), summing to 4.7 min.", "r²SCAN+U+SOC single point with band energies (20 atoms, 18 k-points, bands at 14 k-points): 89 s on 16 vCPUs (AMD EPYC).", "Together these used 2.9 vCPU-hours."]}}